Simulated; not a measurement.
{"formula": "CuV2(NH3)2O6", "space_group": "P2/c", "property": "altermagnetism and spin splitting", "method": {"name": "r²SCAN+U (U = 3 eV on Cu and 1 eV on V)", "program": "dft", "known_error": "Its classing of a given order agreed with a second analysis for all 137 antiferromagnets in our tests, and r²SCAN overstated the largest splitting by 40% in the one metal that we set against photoemission (Yang et al., arXiv:2405.12575)."}, "notes": ["These values belong to the calculated collinear order, which may well not be the real one, and another order would have others.", "In the calculated order, spins are opposed in all of the Cu–Cu pairs at 5.53 Å and in none at 5.61 Å. The real crystal's pattern can be another.", "The remaining notes are on the crystal's structure and ground state.", "In our tests on ten oxides and oxychlorides of divalent Cu, the gap in r²SCAN with a U missed measured ones by 0.4 eV on average, and was from 1.0 too narrow to 0.4 too wide.", "r²SCAN+U can choose the wrong magnetic order, or give one to a crystal that really has none."], "caution": "The crystal's structure or ground state is in some doubt; see the notes after the results.", "structure": {"cell": {"a": 5.612, "b": 5.603, "c": 11.051, "beta": 91.26}, "sites": [["Cu", "2a", 0, 0, 0], ["V", "4g", 0.235, 0.4539, 0.1595], ["O", "2e", 0, 0.5646, 0.25], ["O", "2f", 0.5, 0.4883, 0.25], ["O", "4g", 0.1913, 0.1638, 0.1267], ["O", "4g", 0.2485, 0.3857, 0.5378], ["N", "4g", 0.2598, 0.0596, 0.8851], ["H", "4g", 0.2122, 0.0233, 0.7975], ["H", "4g", 0.3158, 0.232, 0.8894], ["H", "4g", 0.4025, 0.0455, 0.4062]], "relaxed_in": "r²SCAN+U (U = 3 eV on Cu and 1 eV on V)", "starting_structure": "a calculated one from the Open Quantum Materials Database"}, "values": {"is_altermagnet": true, "largest_spin_moment_within_a_sphere_μB": 0.69, "wave_type": "d", "mean_splitting_in_the_top_1_eV_of_filled_states_eV": 0.029, "mean_splitting_in_the_bottom_1_eV_of_empty_states_eV": 0.011, "largest_splitting_in_those_filled_states_eV": 0.145, "is_clearly_below_other_sorts_of_order": false, "best_other_order_less_best_altermagnet_meV_per_magnetic_atom": null}, "ground_state": {"method": "r²SCAN+U", "program": "dft", "energy_above_hull_meV_per_atom": 67, "magnetic_order": "antiferromagnetic", "kind_of_order_is_decided_in_this_method": false}, "notes_on_the_results": {"notes": ["It is an altermagnet, of d-wave type. No translation or inversion takes one spin's atoms to the other's, but a twofold rotation does. So the two spins' bands are split, with a sign that changes across two surfaces through Γ. Of the orders that were searched, the best that isn't an altermagnet came out no higher than it. That compares the best order of each sort on the structure and k-points of the search's rougher runs, and so leaves out what each gains by relaxing. An order that alternates from cell to cell is no altermagnet. For each of the 7 distinct ways to double the cell, the one that is most like this order was also run, with no atom moved from this order's own relaxed structure. The lowest of those, which alternates across the (1 1 −1) planes, lies within 0.5 meV per Cu of it, which is too close to rank.", "The splittings leave out spin–orbit coupling, and are between each band and the same band of the other spin at its k-point. A mean splitting is over a mesh of 251 k-points that is skewed to keep off the planes where symmetry allows no splitting. The largest splitting found in the top 1 eV of the filled states is 0.15 eV, between −0.93 and −0.79 eV from the valence top, at a point near k = (0.24, 0.22, 0.46). Bands are paired in order of energy, which understates a splitting where they cross. Here k is in the reciprocal axes of the conventional cell.", "The remaining notes are on the crystal's structure and ground state.", "The crystal's relaxation began in space group Pc with 34 atoms in the primitive cell, and ended within 0.03 Å of the higher symmetry of space group P2/c.", "The lowest calculated mixture of competing phases rests on the fitted energy of Cu, with which that metal's compounds are usually off by 0.1 eV for each of its atoms, and seldom by over 0.3. Alloys and other metal-rich compounds of Cu are left out in r²SCAN+U, and one of them might lower the mixture.", "The magnetic order is undecided, since the lowest states are too close to rank with confidence.", "The gap depends on the order: in r²SCAN+U and on the same k-points, another state, with a net moment of 1.0 μB per formula unit, has a gap that is 0.11 eV narrower."]}, "run_times": {"this_property": ["r²SCAN+U single point with band energies (34 atoms, 120 k-points, bands at 125 k-points, spin-polarised): 66 s on 16 vCPUs (AMD EPYC).", "r²SCAN+U single point, 8 runs (spin-polarised): from 31 s to 79 s (both of those: 68 atoms, 32 k-points) on 16 vCPUs, summing to 6.5 min.", "Together these used 2.0 vCPU-hours."]}}